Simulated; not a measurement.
{"formula": "Zr2Ta3Fe", "space_group": "P6_3/mmc", "property": "phonon-limited electrical resistivity", "method": {"name": "An attempt at harmonic phonons and their coupling to the electrons by linear response in r²SCAN, without spin–orbit coupling, and then at the Boltzmann equation, whose result our own script scales to the converged plasma energy", "program": "dft", "known_error": "In our tests it gave 0.35 to 1.6 times the measured resistivities of 37 compounds, and typically 0.85 times."}, "notes": ["Its metals are perfectly ordered here, and a real alloy of them may not be. The resistivity is the ordered model's. Scattering by disorder is left out, and can far outweigh the phonons', so the disordered alloy's may be many times higher.", "Spin–orbit coupling is left out, which may matter with Ta.", "The remaining notes are on the crystal's structure and ground state.", "r²SCAN puts the magnetic metals Cr, Fe and Co too low in energy beside many of their compounds, so one that has been made can seem unstable, most of all where that element is among its competing phases.", "r²SCAN can give a metal moments that are too large, or that the real one lacks, and can choose the wrong order."], "caution": "Some of these results are doubtful; see the notes after them.", "values": {"resistivity_300K_microohm_cm": null}, "structure": {"cell": {"a": 5.623, "c": 8.221}, "sites": [["Zr", "4f", "1/3", "2/3", 0.0622], ["Ta", "6h", 0.8339, 0.6678, 0.25], ["Fe", "2a", 0, 0, 0]], "relaxed_in": "r²SCAN", "starting_structure": "a calculated one from the Alexandria database"}, "ground_state": {"method": "r²SCAN", "program": "dft", "energy_above_hull_meV_per_atom": 23, "magnetic_order": "ferrimagnetic"}, "notes_on_the_results": {"notes": ["No value is given. The ground state has moments, which a run in PBEsol didn't keep, and this calculation is of the crystal without them.", "The run's numbers follow all the same. They may be far off.", "The DFT code relaxed the crystal again in r²SCAN, where its volume is 0.9% smaller. Linear response gave its harmonic phonons and their coupling to the electrons, on a mesh that stands for a supercell 11 Å wide. The electrons' smearing of 0.4 eV, with which the phonons were calculated, can hide a weak charge-density wave. For the sums over the Fermi surface, the phonons and their coupling were interpolated onto a much denser mesh.", "By the Boltzmann equation, phonons give a perfect crystal 54.7 μΩ cm at 300 K, as the inverse of its mean conductivity. It is 50.3 in the plane of a and b, and 66.2 along c.", "Carriers, in r²SCAN: a plasma energy of 3.02 eV, 0.70 states per eV per atom at the Fermi level, and a root mean square speed of 0.30 × 10⁶ m/s. The plasma energy is a root mean square over directions. It is 3.09 in the plane of a and b, and 2.87 along c.", "Scattering: λ = 0.45, and λ_tr = 0.45 with each collision counted by how much it turns the current. Half of λ_tr comes from phonons under 12.7 meV. The lifetime, by Drude's formula, is 9.82 fs.", "In μΩ cm, the resistivity is 1207 λ_tr over the square of the plasma energy in eV, times 0.97 for how fully 300 K excites the phonons, and times 0.95 for the rest: the current favours the states that scatter least, and the bands change within kT of the Fermi level. With only the temperature and the phonons' excitation changed, as in Ziman's formula, it rises by 0.355% per K at 300 K, and falls to 9.60 μΩ cm at 77 K, where that formula errs high. Half of the resistivity at 77 K comes from phonons under 10.8 meV.", "The mean free path, weighted by the current, is 3.93 nm. A square wire 8 nm wide along the best of three directions at right angles would have 69.7 μΩ cm, if its walls scatter every electron diffusely. Wires in other directions may differ: in our two tests on cubic metals, they gave up to 7% more in NiAl, and about twice as much in ReO₃.", "By Drude's formula, the resistivity is scaled from the plasma energy on the Fermi surface's mesh to the converged one. The mean free path isn't scaled, and its change with the mesh isn't given. With an eighth of the points on the mesh for the Fermi surface, the resistivity comes out within 1%, and the wire's differs by under 1%. The full mesh's density of states is within 3% of the converged one. The phonons' own mesh wasn't refined."]}, "run_times": {"this_property": ["r²SCAN single point, 2 runs (12 atoms): 9 s (48 k-points) and 29 s (486 k-points) on 4 vCPUs (Intel Xeon).", "r²SCAN relaxation (12 atoms, 245 k-points, 6 steps): 11 s on 16 vCPUs (Intel Xeon).", "r²SCAN DFPT electron–phonon coupling with its ground state, Boltzmann resistivity and Eliashberg equations (12 atoms, 6×6×6 k-mesh, 2×2×2 q-mesh, 16×16×16 fine k- and q-mesh): 13 min on 60 vCPUs (Intel Xeon).", "Together these used 13 vCPU-hours."]}}